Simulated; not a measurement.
{"formula": "Ru3Rh5", "space_group": "Pmm2", "property": "orbital make-up of the electronic states", "method": {"name": "r²SCAN, with Löwdin's projections of the states", "program": "our DFT code", "known_error": "In our tests on 61 crystals, our DFT code and VASP agreed within 0.05 eV on a centre and 1 point on a share nine times in ten, but another choice of orbitals often changes a share by 10 to 60% of itself, and typically moves a centre by 0.1 eV, or by 0.3 for an early metal's d and 0.7 for a metal's p."}, "notes": ["Our DFT code projects the states on free atoms' orbitals, made orthogonal by Löwdin's method, and our own script averages over energy, so counts and shares are approximate.", "A shell's centre is the mean energy of the middle 80% of its filled states, over all its element's atoms, and its marks are the means around their 10% and 90% points. Its count includes its share of the bonds, so a formally empty shell has one too.", "Energies are from the Fermi level, and states are counted down to −12 eV. A shell may have gaps between its marks, so its centre is a mean and needn't be a level. Weight in a distant band can pull a mark far out, and the centre too.", "Densities of states are of both spins, and are converged to about 5%, except beside narrow peaks and in dips. Those at the Fermi level are averaged over about 0.1 eV, so beside a steep edge they take in its tail.", "The rest of the states lies in shells that aren't named, such as most elements' outer s, or in no orbital, as between the atoms. Most metals' empty p shells aren't projected on, so their neighbours' counts and shares take in part of that weight."], "values": {"filled_shells": {"Ru 4d": {"electrons_per_atom": 7.1, "centre_eV": -3.41, "lower_mark_eV": -5.9, "upper_mark_eV": -0.9}, "Rh 4d": {"electrons_per_atom": 8.1, "centre_eV": -3.3, "lower_mark_eV": -5.7, "upper_mark_eV": -0.8}}, "states_at_the_fermi_level_per_eV_per_atom": 1.12, "mean_states_per_eV_per_atom_in_ranges_from_the_fermi_level": {"−1.5 to 0 eV": 0.98, "−0.3 to 0 eV": 1.01, "0 to 0.3 eV": 1.27, "0 to 1.5 eV": 1.26}, "shares_at_the_fermi_level_percent": {"Rh 4d": 67, "Ru 4d": 29, "the rest": 4}, "states_at_the_fermi_level_per_eV_per_atom_of_its_element": {"Ru 4d": 0.87, "Rh 4d": 1.19}}, "structure": {"cell": {"a": 2.704, "b": 4.294, "c": 9.4}, "sites": [["Ru", "1a", 0, 0, 0], ["Ru", "1b", 0, 0.5, 0.1612], ["Ru", "1c", 0.5, 0, 0.2432], ["Rh", "1a", 0, 0, 0.4937], ["Rh", "1b", 0, 0.5, 0.6609], ["Rh", "1c", 0.5, 0, 0.7489], ["Rh", "1d", 0.5, 0.5, 0.4081], ["Rh", "1d", 0.5, 0.5, 0.9151]], "relaxed_in": "r²SCAN", "starting_structure": "a calculated one from the Alexandria database"}, "ground_state": {"method": "r²SCAN", "program": "our DFT code", "energy_above_hull_meV_per_atom": 19, "magnetic_order": "none"}, "notes_on_the_results": {"notes": ["Within 1.5 eV of the Fermi level the density of states, per eV and atom and averaged over about 0.1 eV, is highest (1.67) at +0.45 eV. Within 1.5 eV of the Fermi level it is lowest (0.42) at the upper end of that range."]}, "run_times": {"this_property": ["Our DFT code, r²SCAN single point with density of states (8 atoms, 416 k-points, 2,520-point k-mesh for the density of states): 46 s on 16 vCPUs (AMD EPYC)."]}}